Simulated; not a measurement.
{"series": "Wet etching by water, with 3 further water molecules: M(OH)₃–OSi(OH)₃", "what_changes": "the element M", "about": "These values are gathered from the members' own records, and the series may have further members that aren't given here. A pair of members is compared in the methods that have both. The methods disagree on it if two put it in opposite orders, each by more than any stated margin, and it's otherwise too close to tell if one is within that margin. Signs are counted likewise. A percentage is null where the mean size is within the margin. Agreement between methods doesn't show that they're right.", "quantities": [{"quantity": "the free-energy barrier at 25 °C, in kJ/mol, as the largest rise from the separate reactants, their complex or an intermediate", "methods_and_checks": ["Each cluster is a free molecule, whose name gives the bond that breaks after a dash, or as atoms 1 and 2 of its SMILES, and one step's rate isn't a film's etch rate. The functionals' values are def2-TZVPD single points by PySCF 2.15.1, in SMD water unless another continuum is named, on B3LYP-D4's structures, which a learned potential proposed, and with B3LYP-D4's vibrations. Any CCSD(T) is Psi4 1.11's DLPNO, with MP2's correction to the basis limit and ωB97M-V's solvation. The separate reactants are the cluster alone, and the etchant with its waters, each at 1 mol/L but for water, which is pure. Every method's barrier is along the path whose top is the lowest found by ωB97M-V, though it may start from a minimum beside that path, and every method's highest free energy is on that same path, which needn't be the lowest by the other methods. These calculations missed their check against measurements. ωB97M-V's barriers are 13 kJ/mol (17%) off on average for molecules in water, and order 49 of 53 clearly different pairs rightly, but its differences are about as far off as the measured ones are large. Against films' etch rates it's 27 kJ/mol (30%) off for Si, Ge and their compounds, and 44 (54%) too low for metals' oxides. It orders only 24 of 35 clear pairs of films rightly, and wrongly makes nitride faster than silica in dilute HF, and Ge slower than Si in H₂O₂.", {"for": ["Sn(OH)₃–OSi(OH)₃", "Zr(OH)₃–OSi(OH)₃"], "about": "A metal starts with at most four neighbours here, fewer than it has in many solids, and so may react far more easily than its film. Its levels include its uptake of water, which is taken to be fast, so they aren't like for like with a nonmetal's. It can take up only the case's own few waters, which it shares with any second metal, so it may still have too few."}], "members": [{"member": "Si(OH)₃–OSi(OH)₃", "note": "Associative.", "ωB97M-V": 82.0, "PBE0-D3(BJ)": 79.7, "r²SCAN-D4": 75.2, "LC-ωPBE-D3(BJ)": 78.9, "CCSD(T)": 92.7, "ωB97M-V in C-PCM": 86.3}, {"member": "Ge(OH)₃–OSi(OH)₃", "note": "Associative. Its record lists a doubt.", "ωB97M-V": 50.1, "PBE0-D3(BJ)": 45.2, "r²SCAN-D4": 36.8, "LC-ωPBE-D3(BJ)": 52.8, "ωB97M-V in C-PCM": 56.6}, {"member": "Sn(OH)₃–OSi(OH)₃", "note": "Hydrolysis. Its record lists a doubt.", "ωB97M-V": 45.8, "PBE0-D3(BJ)": 37.6, "r²SCAN-D4": 43.2, "LC-ωPBE-D3(BJ)": 46.0, "ωB97M-V in C-PCM": 51.8}, {"member": "Zr(OH)₃–OSi(OH)₃", "note": "Hydrolysis.", "ωB97M-V": 54.6, "r²SCAN-D4": 46.4, "LC-ωPBE-D3(BJ)": 49.9}]}, {"quantity": "the path's highest free energy above the separate reactants at 25 °C, in kJ/mol", "methods_and_checks": ["Each cluster is a free molecule, whose name gives the bond that breaks after a dash, or as atoms 1 and 2 of its SMILES, and one step's rate isn't a film's etch rate. The functionals' values are def2-TZVPD single points by PySCF 2.15.1, in SMD water unless another continuum is named, on B3LYP-D4's structures, which a learned potential proposed, and with B3LYP-D4's vibrations. Any CCSD(T) is Psi4 1.11's DLPNO, with MP2's correction to the basis limit and ωB97M-V's solvation. The separate reactants are the cluster alone, and the etchant with its waters, each at 1 mol/L but for water, which is pure. Every method's barrier is along the path whose top is the lowest found by ωB97M-V, though it may start from a minimum beside that path, and every method's highest free energy is on that same path, which needn't be the lowest by the other methods. These calculations missed their check against measurements. ωB97M-V's barriers are 13 kJ/mol (17%) off on average for molecules in water, and order 49 of 53 clearly different pairs rightly, but its differences are about as far off as the measured ones are large. Against films' etch rates it's 27 kJ/mol (30%) off for Si, Ge and their compounds, and 44 (54%) too low for metals' oxides. It orders only 24 of 35 clear pairs of films rightly, and wrongly makes nitride faster than silica in dilute HF, and Ge slower than Si in H₂O₂.", {"for": ["Sn(OH)₃–OSi(OH)₃", "Zr(OH)₃–OSi(OH)₃"], "about": "A metal starts with at most four neighbours here, fewer than it has in many solids, and so may react far more easily than its film. Its levels include its uptake of water, which is taken to be fast, so they aren't like for like with a nonmetal's. It can take up only the case's own few waters, which it shares with any second metal, so it may still have too few."}], "members": [{"member": "Si(OH)₃–OSi(OH)₃", "ωB97M-V": 82.0, "PBE0-D3(BJ)": 72.5, "r²SCAN-D4": 66.1, "LC-ωPBE-D3(BJ)": 78.9, "CCSD(T)": 92.7, "ωB97M-V in C-PCM": 84.5}, {"member": "Ge(OH)₃–OSi(OH)₃", "ωB97M-V": 50.1, "PBE0-D3(BJ)": 44.4, "r²SCAN-D4": 32.5, "LC-ωPBE-D3(BJ)": 52.8, "ωB97M-V in C-PCM": 56.6}, {"member": "Sn(OH)₃–OSi(OH)₃", "ωB97M-V": 1.0, "PBE0-D3(BJ)": 1.2, "r²SCAN-D4": -11.1, "LC-ωPBE-D3(BJ)": 5.6, "ωB97M-V in C-PCM": 0.7}, {"member": "Zr(OH)₃–OSi(OH)₃", "ωB97M-V": 16.1, "PBE0-D3(BJ)": 17.8, "r²SCAN-D4": 5.6, "LC-ωPBE-D3(BJ)": 18.6, "ωB97M-V in C-PCM": 5.7}], "agreement": {"margin": 4.0, "all methods": {"on_each_member's_sign": {"agree": 3, "disagree": 1}, "on_each_pair's_order": {"agree": 6, "disagree": 0}}, "PBE0-D3(BJ) against ωB97M-V": {"on_each_member's_sign": {"agree": 3, "disagree": 0, "too_close_to_tell": 1}, "on_each_pair's_order": {"agree": 6, "disagree": 0}, "mean_difference": -3.33, "mean_absolute_difference_as_percent_of_the_mean_size": 11.5, "mean_absolute_difference_in_changes_between_members_as_percent_of_their_mean_size": 14.3}, "r²SCAN-D4 against ωB97M-V": {"on_each_member's_sign": {"agree": 3, "disagree": 0, "too_close_to_tell": 1}, "on_each_pair's_order": {"agree": 6, "disagree": 0}, "mean_difference": -14.0, "mean_absolute_difference_as_percent_of_the_mean_size": 37.6, "mean_absolute_difference_in_changes_between_members_as_percent_of_their_mean_size": 9.1}, "LC-ωPBE-D3(BJ) against ωB97M-V": {"on_each_member's_sign": {"agree": 3, "disagree": 0, "too_close_to_tell": 1}, "on_each_pair's_order": {"agree": 6, "disagree": 0}, "mean_difference": 1.68, "mean_absolute_difference_as_percent_of_the_mean_size": 8.6, "mean_absolute_difference_in_changes_between_members_as_percent_of_their_mean_size": 8.4}, "ωB97M-V in C-PCM against ωB97M-V": {"on_each_member's_sign": {"agree": 3, "disagree": 0, "too_close_to_tell": 1}, "on_each_pair's_order": {"agree": 6, "disagree": 0}, "mean_difference": -0.425, "mean_absolute_difference_as_percent_of_the_mean_size": 13.2, "mean_absolute_difference_in_changes_between_members_as_percent_of_their_mean_size": 19.3}}}, {"quantity": "the free energy of the whole reaction with the neutral reagent, between separate molecules with no explicit water at 25 °C, in kJ/mol", "methods_and_checks": ["Each cluster is a free molecule, whose name gives the bond that breaks after a dash, or as atoms 1 and 2 of its SMILES, and one step's rate isn't a film's etch rate. The functionals' values are def2-TZVPD single points by PySCF 2.15.1, in SMD water unless another continuum is named, on B3LYP-D4's structures, which a learned potential proposed, and with B3LYP-D4's vibrations. Any CCSD(T) is Psi4 1.11's DLPNO, with MP2's correction to the basis limit and ωB97M-V's solvation. The separate reactants are the cluster alone, and the etchant with its waters, each at 1 mol/L but for water, which is pure.", "Against eight measured equilibria, ωB97M-V's net reactions are 28 kJ/mol (109%) too favourable for the four in which HF replaces a borate's OH, and 6 (47%) off on average for the rest."], "members": [{"member": "Si(OH)₃–OSi(OH)₃", "ωB97M-V": 0.0, "PBE0-D3(BJ)": 0.2, "r²SCAN-D4": -0.7, "LC-ωPBE-D3(BJ)": 1.8, "CCSD(T)": 1.7, "ωB97M-V in C-PCM": 1.0}, {"member": "Ge(OH)₃–OSi(OH)₃", "ωB97M-V": -4.6, "PBE0-D3(BJ)": -4.3, "r²SCAN-D4": -5.4, "LC-ωPBE-D3(BJ)": -3.3, "CCSD(T)": -4.2, "ωB97M-V in C-PCM": 0.0}, {"member": "Sn(OH)₃–OSi(OH)₃", "ωB97M-V": -6.4, "PBE0-D3(BJ)": -5.8, "r²SCAN-D4": -7.1, "LC-ωPBE-D3(BJ)": -4.6, "CCSD(T)": -5.3, "ωB97M-V in C-PCM": -5.3}, {"member": "Ti(OH)₃–OSi(OH)₃", "ωB97M-V": 3.1, "PBE0-D3(BJ)": 5.1, "r²SCAN-D4": 3.7, "LC-ωPBE-D3(BJ)": 4.8, "CCSD(T)": 8.7, "ωB97M-V in C-PCM": 2.5}, {"member": "Zr(OH)₃–OSi(OH)₃", "ωB97M-V": 12.7, "PBE0-D3(BJ)": 13.3, "r²SCAN-D4": 11.0, "LC-ωPBE-D3(BJ)": 14.9, "CCSD(T)": 15.8, "ωB97M-V in C-PCM": 12.4}, {"member": "Hf(OH)₃–OSi(OH)₃", "ωB97M-V": 15.2, "PBE0-D3(BJ)": 15.4, "r²SCAN-D4": 13.2, "LC-ωPBE-D3(BJ)": 17.0, "CCSD(T)": 17.6, "ωB97M-V in C-PCM": 15.5}], "agreement": {"margin": 4.0, "all methods": {"on_each_member's_sign": {"agree": 3, "disagree": 0, "too_close_to_tell": 3}, "on_each_pair's_order": {"agree": 10, "disagree": 0, "too_close_to_tell": 5}}, "PBE0-D3(BJ) against ωB97M-V": {"on_each_member's_sign": {"agree": 4, "disagree": 0, "too_close_to_tell": 2}, "on_each_pair's_order": {"agree": 12, "disagree": 0, "too_close_to_tell": 3}, "mean_difference": 0.65, "mean_absolute_difference_as_percent_of_the_mean_size": 9.3, "mean_absolute_difference_in_changes_between_members_as_percent_of_their_mean_size": 6.4}, "r²SCAN-D4 against ωB97M-V": {"on_each_member's_sign": {"agree": 4, "disagree": 0, "too_close_to_tell": 2}, "on_each_pair's_order": {"agree": 12, "disagree": 0, "too_close_to_tell": 3}, "mean_difference": -0.883, "mean_absolute_difference_as_percent_of_the_mean_size": 15.5, "mean_absolute_difference_in_changes_between_members_as_percent_of_their_mean_size": 9.9}, "LC-ωPBE-D3(BJ) against ωB97M-V": {"on_each_member's_sign": {"agree": 3, "disagree": 0, "too_close_to_tell": 3}, "on_each_pair's_order": {"agree": 12, "disagree": 0, "too_close_to_tell": 3}, "mean_difference": 1.77, "mean_absolute_difference_as_percent_of_the_mean_size": 25.2, "mean_absolute_difference_in_changes_between_members_as_percent_of_their_mean_size": 2.9}, "CCSD(T) against ωB97M-V": {"on_each_member's_sign": {"agree": 4, "disagree": 0, "too_close_to_tell": 2}, "on_each_pair's_order": {"agree": 12, "disagree": 0, "too_close_to_tell": 3}, "mean_difference": 2.38, "mean_absolute_difference_as_percent_of_the_mean_size": 34.0, "mean_absolute_difference_in_changes_between_members_as_percent_of_their_mean_size": 20.1}, "ωB97M-V in C-PCM against ωB97M-V": {"on_each_member's_sign": {"agree": 3, "disagree": 0, "too_close_to_tell": 3}, "on_each_pair's_order": {"agree": 10, "disagree": 0, "too_close_to_tell": 5}, "mean_difference": 1.02, "mean_absolute_difference_as_percent_of_the_mean_size": 18.8, "mean_absolute_difference_in_changes_between_members_as_percent_of_their_mean_size": 19.0}}}]}